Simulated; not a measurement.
{"formula": "Pu2Rh3Ga", "space_group": "R-3m", "property": "magnetic ground state among collinear orders", "method": {"name": "r²SCAN", "program": "dft", "known_error": "On compounds of Ce, Yb and the actinides in our tests, it told rightly whether a magnet has a net moment or is an antiferromagnet in 29 of 41, and gave moments to 30 of 43 that have no magnetic order."}, "notes": ["The moments are spins alone, and a site's is that within a sphere whose radius is about 0.4 of its atom's shortest bond.", "The values with spin–orbit coupling rest on a further run, with no atom moved and the spins started along c. All the others leave it out. A small change in an actinide's spin doesn't show that the coupling matters little.", "The polarisation is averaged over about 0.1 eV.", "A partly filled 5f shell has several states in r²SCAN, and a calculation can end in one that is up to 0.1 eV per atom above the lowest, with another gap and another ranking of the magnetic orders. In our tests, r²SCAN's volumes for metals with moments on plutonium ran from 6% too small to 10% too large.", "The moments on plutonium are the spins alone, without the orbital moment, which opposes the spin and is usually as large or larger. The real moments on plutonium, and their order, may be quite different, and in many such metals they vanish. With five 5f electrons plutonium's real moment is about 1 μB at most, and with six it is zero, so a larger spin here doesn't mean a larger real moment.", "DFT can miss strong correlation in the 5f bands of plutonium, so the real states at the Fermi level may be quite different.", "r²SCAN can give a metal moments that are too large, or that the real one lacks, and can choose the wrong order."], "caution": "Some of these results are doubtful; see the notes after them.", "structure": {"cell": {"a": 5.61, "c": 11.771}, "sites": [["Pu", "6c", 0, 0, 0.3729], ["Rh", "9d", 0.5, 0, 0.5], ["Ga", "3a", 0, 0, 0]], "relaxed_in": "r²SCAN", "starting_structure": "a calculated one from the Alexandria database"}, "values": {"magnetic_order": "ferromagnetic", "kind_of_order_is_decided_in_this_method": false, "net_moment_μB_per_formula_unit": 10.15, "magnetisation_T": 1.11, "site_moments_μB": {"Pu": 4.8, "Rh": -0.17}, "spin_polarisation_at_fermi_level_percent": 57, "with_spin_orbit": {"sizes_of_spin_moments_μB": {"Pu": 4.53, "Rh": 0.16}, "net_spin_moment_μB_per_formula_unit": 9.59}, "without_it_on_the_same_k_points": {"sizes_of_spin_moments_μB": {"Pu": 4.81, "Rh": 0.18}, "net_spin_moment_μB_per_formula_unit": 10.13}, "list_of_orders_from_another_structure_or_filling": [{"order": "spins opposed in none of the Pu–Pu pairs at 2.93 Å, 1/3 at 3.38 Å and 1/3 at 5.88 Å", "energy_meV_per_magnetic_atom": -90}, {"order": "spins opposed in all of the Pu–Pu pairs at 2.93 Å, 2/3 at 3.38 Å and 1/3 at 5.88 Å", "energy_meV_per_magnetic_atom": -71}, {"order": "spins opposed in all of the Pu–Pu pairs at 2.93 Å, 1/3 at 3.38 Å and 1/3 at 5.88 Å", "energy_meV_per_magnetic_atom": -70}, {"order": "spins opposed in all of the Pu–Pu pairs at 2.93 Å, 2/3 at 3.38 Å and 2/3 at 5.88 Å", "energy_meV_per_magnetic_atom": -67}, {"order": "parallel spins", "energy_meV_per_magnetic_atom": 0}]}, "ground_state": {"method": "r²SCAN", "program": "dft", "energy_above_hull_meV_per_atom": 0}, "notes_on_the_results": {"notes": ["Opposed spins lay about as low or lower in the rougher runs, and that order may not have been relaxed in the structure by which parallel spins then gained, so the kind of order isn't decided.", "By their coarse meshes of k-points, the list's energies can be several meV off.", "This is the lowest state found from 12 collinear starts. The list's distances and energies, per Pu, are from rougher runs with fewer k-points, on the structure to which parallel spins first relaxed. With the two compared states relaxed and with the full k-points, the best other state lies 12.0 meV per Pu higher. The list leaves out further states, from −67 up.", "Parallel spins gain 106 meV per Pu by a distortion that changes the crystal's symmetry, to which an opposed order led, and the comparison allows for that. Much of that gain may come from another filling of the f orbitals, and not from the atoms' moves.", "A distortion to a lower symmetry strains the crystal by up to 0.3% and shifts atoms by up to 0.02 Å, which is averaged out in the structure that is given.", "The list is from before parallel spins gained 106 meV per Pu, so its differences hold much of that gain, and aren't couplings of the spins.", "Spin–orbit coupling takes the ground state's density of states at the Fermi level from 0.75 to 1.20 per eV per atom. So large a change may come from a sharp peak, and is then unreliable."]}}